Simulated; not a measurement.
{"material": "amorphous La₂Si₂O₇", "defect": "Sr in place of La", "method": "These results are calculated by density functional theory, in the hybrid HSE06 unless a key names another functional. The film is modelled by 6 periodic cells, with no surface, which were chosen from 8 for a low energy, a wide gap and few dangling bonds. First the learned potential PET-MAD-S 1.6 quenched them from the melt at about 70 K/ps, with springs to keep hot anions from pairing. r²SCAN then aged each by keeping whichever of over 100 local disturbances lowered it, and r²SCAN+rVV10 relaxed it to zero stress. Plain r²SCAN then relaxed its atoms once more. Each site is a random La atom of a cell. The film only relaxes about the defect, and isn't melted or annealed with it, so an impurity that was there during growth may be bonded otherwise. Our plane-wave PAW DFT code relaxed each charge at fixed volume and spin, first in r²SCAN (500 eV) from distorted starts and from the neighbouring charges' structures, and then in HSE06 (450 eV) from the best of those, at Γ. Spin–orbit coupling and zero-point motion are left out. Charged cells have Kumagai and Oba's correction, and vertical levels that of Gake et al., both in our own code, with the film's dielectric constants from perturbation theory in r²SCAN, at Γ in one to three of its cells.", "known_error": "In our tests, mostly on vacancies, H and main-group guests in oxides and nitrides, a site's thermodynamic level in HSE06 moved by 0.05 eV in VASP at the same structures (root mean square), by 0.2 in a cell four times as large, and by 0.2 with 60% more starts, which moved a mean of six sites by 0.1. Most hardly moved, and a few by 1 eV or more. Those starts moved HSE06's vertical levels by 0.4 eV, and formation energies in both HSE06 and r²SCAN by 0.2, apart from two sites in Si₃N₄. Where we compared them, HSE06's gaps of such cells lay from about 1.5 eV under measured ones (SiO₂ and AlN) to about 1 over (Nb₂O₅), so whether a level near an edge is in a real film's gap isn't settled.", "check_against_measurements": "In HSE06, eleven vertical levels in amorphous oxides were 0.9 eV from measured absorption, photoemission and detrapping energies (root mean square), which misses our bar of 0.6, though an absorption also has the attraction that these leave out. The error in a change was 1.2 eV, against 2.1 for predicting none. HSE06's thermodynamic levels in two silicate glasses failed against redox potentials in melts: under 80% of pairs were in order, and changes were worse than predicting none. A melt compensates each charge and these cells don't, and the errors follow the defect's charge, by about 1 eV for each unit.", "definitions": "A level is the Fermi level at which two relaxed charges are equal in energy, whatever barrier lies between them. A vertical level keeps the atoms of its first charge, and has no attraction between electron and hole. Each method's edges are its own highest filled and lowest empty levels of the same cell with nothing added. They can be tail states, and they and the film's own traps can lie on the miscoordinated atoms that a fast quench leaves. U is the level at which a charge gains an electron less that at which it loses one. It is given only at sites where every carrier is on or beside the defect, and the spin on the Sr changes in both steps with no bond between anions made or broken, so its mean needn't be the difference of the mean levels. A carrier counts as spread if under about half of it lies in a sphere of 15 atoms' volume. So small a cell can't hold a shallow, hydrogen-like state. A state with no unpaired electron is spin-restricted. Each method has its own state of each charge, which is the lowest that it found, except that one with a spread carrier has to be 0.7 eV lower to count, and one with a carrier trapped elsewhere 0.5 eV. Charges that weren't tried can be lower, as the film itself can trap further carriers. A bond is any contact within 0.45 Å of the covalent radii's sum that no third atom bridges at over 80°. Formation energies have the Fermi level at the method's own valence edge, and exchange atoms with fcc Sr and double hcp La. They leave out what the glass itself gained, where undoing the defect shows a gain. If the Sr held all the change, its formal valence would be the charge plus 3.", "charges_tried": ["0", "−1"], "sites": 6, "levels": [{"charges": "0/−1", "above_valence_edge_in_hse06_ev": {"mean": 1.11, "standard_deviation": 0.17, "sites": 6}, "below_conduction_edge_in_hse06_ev": {"mean": 4.72, "standard_deviation": 0.32, "sites": 6}, "above_valence_edge_by_site_in_hse06_ev": [0.94, 1.03, 1.22, 0.93, 1.19, 1.35], "above_valence_edge_where_all_carriers_are_on_or_beside_the_defect_in_hse06_ev": {"mean": 1.06, "standard_deviation": 0.2, "sites": 4}, "above_valence_edge_in_r2scan_ev": {"mean": 0.42, "standard_deviation": 0.18, "sites": 6}, "notes_on_hse06": ["At 4 of the 6 sites the spin changes on the atoms beside the Sr, and hardly on the Sr itself.", "At 2 of the 6 sites a carrier lies mainly on the film's atoms beyond the defect's first neighbours at charge 0, in a trap that the film has anyway or that the defect made."]}], "vertical_levels": [{"from_charge": "0", "to_charge": "−1", "above_valence_edge_in_hse06_ev": {"mean": 2.97, "standard_deviation": 0.32, "sites": 4}, "below_conduction_edge_in_hse06_ev": {"mean": 2.91, "standard_deviation": 0.43, "sites": 4}, "above_valence_edge_by_site_in_hse06_ev": [2.7, 3.25, null, 2.68, null, 3.25], "notes_on_hse06": ["At 2 of the 6 sites there is no value, as a carrier lay away from the defect, the orbital nearest the gap wasn't the defect's, the changed state wasn't found on it, or a calculation failed. The mean leaves such sites out."]}, {"from_charge": "−1", "to_charge": "0", "above_valence_edge_in_hse06_ev": {"mean": -0.2, "sites": 1}, "below_conduction_edge_in_hse06_ev": {"mean": 5.97, "sites": 1}, "above_valence_edge_by_site_in_hse06_ev": [null, null, null, null, null, -0.2], "notes_on_hse06": ["At 5 of the 6 sites there is no value, as a carrier lay away from the defect, the orbital nearest the gap wasn't the defect's, the changed state wasn't found on it, or a calculation failed. The mean leaves such sites out.", "At 1 of the 6 sites it lies within the valence band."]}], "states_in_hse06": [{"charge": "0", "sites_by_where_its_carriers_lie": {"on or beside the defect": 4, "some trapped elsewhere in the film": 2}, "sites_where_it_is_the_lowest_of_the_charges_tried_somewhere_in_the_gap": 6, "sites_by_unpaired_electrons": {"1": 6}, "sites_by_element_with_most_spin": {"O": 6}, "the_guests_spin_and_bonds_are_of": "the 4 of these sites with no carrier elsewhere", "spin_on_the_added_Sr_where_the_state_has_unpaired_electrons": {"mean": 0.0, "standard_deviation": 0.0, "sites": 4}, "bonds_of_the_added_Sr": {"O": {"mean_number": 7.0, "mean_length_angstrom": 2.57}}, "formation_energy_in_r2scan_ev": {"mean": 3.55, "standard_deviation": 0.32, "sites": 6}}, {"charge": "−1", "sites_where_it_is_the_lowest_of_the_charges_tried_somewhere_in_the_gap": 6, "sites_by_unpaired_electrons": {"0": 6}, "bonds_of_the_added_Sr": {"O": {"mean_number": 7.5, "mean_length_angstrom": 2.62}}, "formation_energy_in_r2scan_ev": {"mean": 3.96, "standard_deviation": 0.24, "sites": 6}}], "film": {"cells": 6, "atoms_in_a_cell": {"La": 20, "O": 70, "Si": 20}, "atoms_of_all_its_cells_by_number_of_bonds_in_r2scan": {"La": {"6": 12, "7": 42, "8": 59, "9": 7}, "O": {"2": 26, "3": 247, "4": 147}, "Si": {"4": 120}}, "density_in_r2scan_rvv10_g_per_cm3": 4.7, "static_dielectric_constant_in_r2scan": 13.55, "electronic_dielectric_constant_in_r2scan": 3.26, "gap_in_hse06_ev": 5.83, "gap_in_r2scan_ev": 4.61, "cells_found_to_trap_one_hole_stably_with_nothing_added_in_hse06": "6 of 6", "level_of_that_hole_above_valence_edge_in_hse06_ev": {"mean": 1.02, "standard_deviation": 0.19, "sites": 6}, "cells_found_to_trap_one_electron_stably_with_nothing_added_in_hse06": "6 of 6", "level_of_that_electron_above_valence_edge_in_hse06_ev": {"mean": 5.15, "standard_deviation": 0.28, "sites": 6}}, "run_times": ["a batch of r²SCAN relaxations in our DFT code, 47 runs (110 atoms): 13 to 543 s each on 16 vCPUs (AMD EPYC).", "a batch of HSE06 relaxations in our DFT code, 25 runs (110 atoms): 31 to 1,583 s each on 16 vCPUs (AMD EPYC).", "a batch of HSE06 single points in our DFT code, 4 runs (110 atoms): 41 to 222 s each on 16 vCPUs (AMD EPYC)."]}